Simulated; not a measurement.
{"property": "XPS core-level shifts at a defect", "host": "wurtzite GaN", "formula": "GaN", "space_group": "P6_3mc", "defect": "In on a site of Ga next to an interstitial F", "symbol": "In_Ga–F_i(-1)", "charge": -1, "series": ["Core-level shifts of F in wurtzite GaN", "Core-level shifts of In in wurtzite GaN", "Core-level shifts of the host's atoms around a guest on a site of Ga next to an interstitial F in wurtzite GaN"], "method": "Every value is calculated by DFT, and not measured, in the plane-wave PAW program VASP 6.6.1. The cell has 156 sites, on a lattice from r²SCAN in our DFT code, with one mean-value k-point, a cutoff of 410 eV, a finer grid for the density than usual and the PAW files F, Ga_d_GW, In_d and N. The start is the lowest state of this charge in an earlier search of many sites, shapes and spins, in r²SCAN and HSE06. Its relaxation is in the meta-GGA r²SCAN, as a closed shell. That state's bonds, charges and core levels are used to choose at most three atoms, within 5.5 Å of the defect. On that structure, r²SCAN, the screened hybrid HSE06 and the GGA PBEsol give each one's binding energy as the difference of two total energies (ΔSCF), without and with a whole core hole. Its electron leaves the cell, the valence electrons relax, and the atoms and the other core electrons are held. The hole has no spin, and there is no spin–orbit coupling. Such an energy holds a constant of the PAW file, so only its shift is given, from a reference in the same supercell. Our own code aligns each cell with the perfect one by its far atoms' core levels, and takes out the potential of a charged defect's images, as Kumagai and Oba's point charges (Phys. Rev. B 89, 195205) in the crystal's calculated static permittivity. Bader charges are from critic2, with the smooth valence density summed in the whole density's basins, so they can differ from all-electron ones. The warm-ups start from neutral atoms' density, which in a charged cell draws a harmless warning from VASP's mixer (BRMIX).", "definitions": "A positive shift is to a higher binding energy. It's that between two peaks of one sample, with one Fermi level, in the limit of few defects. A defect that moves the Fermi level also moves all the peaks together, which isn't counted. A charged defect's own potential is counted, with no screening by free carriers or by a nearby defect of the other sign. The initial-state part is from the Kohn–Sham core level in the ground state, and the screening part is the rest, which is negative where the electrons screen the hole better than at the reference. The final state is the one that an SCF with a closed shell reached, and there are no satellites, widths or intensities. Few atoms lie beside a dilute defect, so a shift doesn't show that its peak could be seen. A small v is a vacancy.", "lab_check": "This method missed its lab check, whose mark was a mean miss of 25%. On 36 shifts of a host's atom with one or two known bonds changed, r²SCAN's mean miss was 0.63 eV, or 56% of the measured shifts' mean size (59% in HSE06 and 52% in PBEsol). Of the 34 that were measured at 0.3 eV or more, it gave 33 the right sign and 1 almost no shift, but it gave the smaller shift of Si–H in silicon the wrong sign. All are lines of O, C, Si, Ge or As, so no metal's line was checked, and none was measured at a lone defect in a bulk crystal. They are of the same bond at a surface, at an interface or in a film, where its strain, screening and charge differ. Our shift was too large in 13 of the 14 where our defect was charged (mostly O–H), and too small in 15 of the 22 where it was neutral. On 6 shifts between two forms of a guest, mostly in heavily doped or implanted samples, r²SCAN's mean miss was 2.55 eV (89%), with every sign right. Most of that miss is from two shifts in SiO₂ between forms of opposite charge, which it made about 2.5 times too large.", "known_error": "In our tests in r²SCAN, a cell about twice as large moved 35 shifts at 16 charged defects by a mean 0.02 eV (1.5% of their mean size) and at most 0.08, and 12 shifts at 6 neutral ones by a mean 0.04 eV (6%) and at most 0.15, at a deep defect in silicon. A cutoff of 600 eV with harder PAW files for the light elements moved 20 shifts by a mean 0.01 eV (0.7%). Like atoms' core levels in the perfect cells differ by up to 0.04 eV, and mostly by under 0.01, so a shift of under 0.1 eV means little. Searching 61 defects again, with three times the random moves, found a lower state at 7 of their 183 stable charges (4%).", "notes": ["A list of an atom's neighbours stops at twelve or fourteen, and may skip mere contacts, so more atoms can lie within its range of lengths."], "lines": [{"line": "F 1s", "atom": "F1", "which": "the defect's own F", "neighbours_in_r²SCAN": "5 Ga at 2.00 to 2.59 Å, 6 N at 2.32 to 2.46 Å and 1 In at 2.48 Å", "Bader_charge_in_r²SCAN_e": -0.85, "against": "the line of F_N(+2) in the same crystal", "shift_eV": {"r²SCAN": -3.46, "HSE06": -3.6, "PBEsol": -3.27}, "agreement_between_methods": "The three methods agree on the sign. They span 0.33 eV, or 10% of their mean size.", "parts_in_r²SCAN_eV": {"initial_state": -4.03, "screening": 0.57}, "alignment_and_images_included_in_r²SCAN_eV": -0.87, "reference_sites_in_r²SCAN": [{"neighbours": "4 Ga at 2.19 to 2.28 Å", "Bader_charge_e": -0.83}]}, {"line": "In 3d", "atom": "In2", "which": "the defect's own In", "neighbours_in_r²SCAN": "4 N at 2.12 to 2.13 Å and 1 F at 2.48 Å", "Bader_charge_in_r²SCAN_e": 1.57, "against": "the line of In_Ga(0) in the same crystal", "shift_eV": {"r²SCAN": -0.38, "HSE06": -0.39, "PBEsol": -0.39}, "agreement_between_methods": "The three methods agree on the sign. They span 0.01 eV, or 3% of their mean size.", "parts_in_r²SCAN_eV": {"initial_state": -0.39, "screening": 0.01}, "alignment_and_images_included_in_r²SCAN_eV": -0.29, "reference_sites_in_r²SCAN": [{"neighbours": "4 N at 2.10 to 2.11 Å", "Bader_charge_e": 1.55}]}, {"line": "N 1s", "atom": "N7", "which": "the N whose bonds the defect changes most, or one of several such, which is on or near a site of its own, 2.1 Å from the nearest part of the defect", "neighbours_in_r²SCAN": "3 Ga at 1.87 to 1.99 Å, 1 In at 2.13 Å and 1 F at 2.33 Å", "Bader_charge_in_r²SCAN_e": -1.57, "against": "the line of N in the perfect crystal", "shift_eV": {"r²SCAN": -0.96, "HSE06": -0.96, "PBEsol": -0.91}, "agreement_between_methods": "The three methods agree on the sign. They span 0.05 eV, or 5% of their mean size.", "parts_in_r²SCAN_eV": {"initial_state": -0.9, "screening": -0.06}, "alignment_and_images_included_in_r²SCAN_eV": -0.21, "reference_sites_in_r²SCAN": [{"neighbours": "4 Ga at 1.95 Å", "Bader_charge_e": -1.61}]}], "structure_in_r²SCAN": {"shape": "One F lies between the sites, with 5 Ga at 2.00 to 2.59 Å, 6 N at 2.32 to 2.46 Å and 1 In at 2.48 Å. One In lies on a 4-fold site of Ga, with 4 N at 2.12 to 2.13 Å and 1 F at 2.48 Å. Those two atoms are 2.48 Å apart.", "largest_force_eV_per_Å": 0.04, "triplet_above_the_closed_shell_at_this_structure_and_k_point_eV": 3.12, "nearest_and_most_shifted_atoms": {"columns": "atom, x, y and z (Å from the defect's middle), Bader charge (e), and initial-state shift (eV; F 1s, Ga 2p, In 3d and N 1s) from its own site in the perfect crystal, or for one of the defect's own atoms from its reference", "rows": ["F1 -0.765 -0.442 -0.870 -0.85 -4.03", "In2 0.765 0.442 0.870 +1.57 -0.39", "Ga3 -0.818 1.377 -1.696 +1.69 -0.59", "Ga4 0.783 -1.400 -1.695 +1.69 -0.59", "Ga5 -2.364 -1.364 -1.670 +1.69 -0.54", "N6 2.515 1.448 0.214 -1.61 -0.45", "N7 0.891 -1.603 0.283 -1.57 -0.90", "N8 -0.942 1.575 0.283 -1.57 -0.90", "N9 0.793 0.459 3.004 -1.61 -0.44", "N10 -2.481 -1.427 0.340 -1.58 -0.66", "N11 0.873 0.502 -2.370 -1.61 -0.72", "N12 -2.454 0.492 -2.389 -1.62 -0.75", "N13 -0.802 -2.370 -2.390 -1.62 -0.75", "Ga14 -0.811 -2.320 0.898 +1.61 -0.38", "Ga15 -2.419 0.467 0.899 +1.61 -0.38", "Ga16 0.797 -1.399 3.526 +1.61 -0.29"]}, "references": {"F_N(+2)": "One F lies on a 4-fold site of N, with 4 Ga at 2.19 to 2.28 Å.", "In_Ga(0)": "One In lies on a 4-fold site of Ga, with 4 N at 2.10 to 2.11 Å."}, "primitive_cell_Å": ["3.1839 0.0000 0.0000", "-1.5920 2.7574 0.0000", "0.0000 0.0000 5.1846"], "supercell_matrix": [[3, -1, 1], [-2, -3, 2], [1, -2, -2]], "nearest_image_Å": 12.6}, "run_times": ["r²SCAN relaxation in VASP, with core levels and a triplet's single point, 3 runs (156 to 157 atoms): 978 to 1,221 s each on 16 vCPUs (AMD EPYC).", "r²SCAN relaxation of the perfect cell in VASP, with core levels (156 atoms): 701 s on 16 vCPUs (AMD EPYC).", "r²SCAN single point in VASP, and its Bader charges in critic2, 4 runs (156 to 157 atoms): 422 to 791 s each on 16 vCPUs (AMD EPYC).", "r²SCAN single points without a core hole and with each, in VASP, from a semilocal warm-up, 4 runs (156 to 157 atoms): 970 to 3,270 s each on 16 vCPUs (AMD EPYC, Intel Xeon).", "HSE06 single point without a core hole, in VASP, from a semilocal warm-up, 4 runs (156 to 157 atoms): 2,511 to 3,532 s each on 16 vCPUs (AMD EPYC).", "HSE06 single point with a core hole, in VASP, from a semilocal warm-up, 6 runs (156 to 157 atoms): 1,786 to 3,754 s each on 16 vCPUs (AMD EPYC, Intel Xeon).", "PBEsol single points without a core hole and with each, in VASP, from a semilocal warm-up, 4 runs (156 to 157 atoms): 486 to 1,514 s each on 16 vCPUs (AMD EPYC, Intel Xeon).", "PBEsol single point without a core hole, in VASP, from a semilocal warm-up (156 atoms): 181 s on 16 vCPUs (Intel Xeon)."]}